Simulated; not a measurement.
{"formula": "K3NpSn2S6", "space_group": "C2/m", "property": "Mössbauer parameters", "of": {"nucleus": "119Sn"}, "method": {"name": "r²SCAN+rVV10", "program": "dft", "known_error": "In our tests its isomer shifts missed 27 measured ones by 0.12 mm/s on average, and its splittings were typically a quarter off, and too large for tin(II)."}, "notes": ["The parameters are for atoms at rest. Velocities are for the γ ray of 23.87 keV. The splitting has the sign of eQVzz, for the excited level's tabulated quadrupole moment Q of −132 mb (Stone, IAEA, INDC(NDS)-0833, 2021).", "The hyperfine field rests on the calculated magnetic order, leaves out its orbital and dipolar parts, and isn't given as a value. At Sb in Pd₂MnSb it was 15% too large (Phys. Rev. C 13, OSTI 7362589).", "The isomer shift is against CaSnO₃ or SnO₂, from the density at the nucleus by a straight line that is fitted to the measured shifts of 27 sites. How well it ranks similar crystals hasn't been tested.", "Spin–orbit coupling is left out, which can move the gradients at and beside Np and Sn. In our tests it moved some heavy elements' by next to nothing, and Bi's in Bi₂Se₃ by over half.", "The gradients are those of the magnetic state, whose order, uneven filling of the orbitals or slight distortion can give a site a gradient or an asymmetry that the structure's symmetry forbids.", "The remaining notes are on the crystal's structure and ground state.", "A partly filled 5f shell has several states in r²SCAN, and a calculation can end in one that is up to 0.1 eV per atom above the lowest, with another gap and another ranking of the magnetic orders.", "The ground state's moments on neptunium are the spins alone, without the orbital moments that spin–orbit coupling brings. The real moments on neptunium, and their order, may be quite different, or they may vanish.", "r²SCAN+rVV10 can give a metal moments that are too large, or that the real one lacks, and can choose the wrong order."], "structure": {"cell": {"a": 7.116, "b": 12.325, "c": 7.526, "beta": 108.33}, "sites": [["K", "2a", 0, 0, 0], ["K", "4g", 0, 0.3277, 0], ["Np", "2d", 0, 0.5, 0.5], ["Sn", "4h", 0, 0.1659, 0.5], ["S", "4i", 0.2478, 0, 0.704], ["S", "8j", 0.2277, 0.3397, 0.7026]], "relaxed_in": "r²SCAN+rVV10", "starting_structure": "a calculated one from the Alexandria database"}, "values": {"sites": {"Sn": {"isomer_shift_mm_per_s": 3.4, "quadrupole_splitting_mm_per_s": 0.01, "Vzz_1e21_V_per_m2": -0.128, "asymmetry": 0.78, "Vzz_axis": "towards a neighbouring S", "contact_hyperfine_field_T": null}}}, "ground_state": {"method": "r²SCAN+rVV10", "program": "dft", "energy_above_hull_meV_per_atom": 33, "magnetic_order": "antiferromagnetic"}, "notes_on_the_results": {"notes": ["At Sn the calculation gives a contact hyperfine field of size 3.9 T.", "By Löwdin's projections, Sn's valence shell holds 1.76 s and 1.69 p electrons, of which the p orbital along the axis of Vzz holds 0.56 electrons, and the two across it 0.56 each on average. These counts move charge from anions to cations, so they compare only between sites with like neighbours, and to about 0.03 electron. In our tests an imbalance of under 0.2 electron followed the gradient poorly. In a few test crystals an s electron was worth about +3.6 mm/s of shift, and a p electron −0.4.", "The remaining notes are on the crystal's structure and ground state.", "The ground state's Fermi level lies about 0.5 eV below a gap of about 0.5 eV, with 2 holes between them for every 24 atoms. r²SCAN puts the filled 5f levels of neptunium too high and the empty ones too low, which can close a gap."]}, "run_times": {"this_property": ["r²SCAN+rVV10 single point with electric field gradients, 2 runs (24 atoms, spin-polarised): 2.1 min (336 k-points) and 2.2 min (144 k-points) on 16 vCPUs.", "r²SCAN+rVV10 single point (24 atoms, 144 k-points, spin-polarised): 2.2 min on 16 vCPUs (Intel Xeon).", "Together these used 1.7 vCPU-hours."]}}